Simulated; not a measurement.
{"formula": "CdGeAs2", "space_group": "I-42d", "property": "the gap in a hybrid made for molecules, with unscreened exchange at long range", "method": {"name": "a long-range corrected hybrid, starting from the crystal as relaxed in r²SCAN+rVV10", "program": "dft", "settings": {"hybrid": "CAM-B3LYP"}, "run_in": "CAM-B3LYP", "as_run": ["The DFT code calculated the crystal as relaxed in r²SCAN+rVV10, with no atom moved, in CAM-B3LYP, which has 19% exact exchange at short range and 65% at long range, with parameters fitted to molecules."], "in_general": "CAM-B3LYP (Yanai et al., 2004) and LC-ωPBE (Vydrov and Scuseria, 2006) lack a crystal's screening. Spin–orbit coupling and zero-point motion are left out. Allowing for those, in our tests CAM-B3LYP's gaps were 1 to 3 eV too wide in semiconductors and main-group oxides, and LC-ωPBE's 4 to 5, reaching 5 and 7 with partly filled d shells. CAM-B3LYP was within about 1 eV in alkali halides and alkaline-earth fluorides. The DFT code gives the levels and the moments. Our own scripts find the band edges, taking levels between the k-mesh's points from a like hybrid of shorter range."}, "notes": ["The DFT code calculated the crystal as relaxed in r²SCAN+rVV10, with no atom moved, in CAM-B3LYP, which has 19% exact exchange at short range and 65% at long range, with parameters fitted to molecules."], "structure": {"cell": {"a": 5.956, "c": 11.243}, "sites": [["Cd", "4a", 0, 0, 0], ["Ge", "4b", 0, 0, 0.5], ["As", "8d", 0.2784, 0.25, 0.125]], "relaxed_in": "r²SCAN+rVV10", "starting_structure": "a calculated one from the Materials Project"}, "values": {"band_gap_by_CAM-B3LYP_in_eV": 2.58}, "notes_on_the_results": {"notes": ["Band gap (CAM-B3LYP): 2.58 eV, direct, at Γ. r²SCAN+rVV10's own gap is 0.16 eV, and direct."]}, "run_times": {"this_calculation": ["CAM-B3LYP single point (8 atoms, 75 k-points): 37 s on 16 vCPUs (AMD EPYC).", "The DFT code, double-range-separated hybrid single point with band energies (8 atoms, 75 k-points, bands at 3 k-points): 79 s on 16 vCPUs (AMD EPYC).", "Together these used 31 vCPU-minutes."]}}